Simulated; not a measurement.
{"property": "hyperfine couplings of a paramagnetic defect, as ESR and ENDOR would see them", "host": "monoclinic HfO₂", "formula": "HfO2", "defect": "P on a site of O", "symbol": "P_O", "charge": 2, "spin_S": "1/2", "lies_on": "site 2 of O's 2 kinds (3 Hf at a mean 2.08 Å in the crystal)", "method": "Every coupling is calculated by DFT, and not measured, in the plane-wave PAW program VASP 6.6.1 (a patched build), with the tensors as in Szász, Hornos, Marsman and Gali (Phys. Rev. B 88, 075202). Each is under its method's name: the screened hybrid HSE06; DD-PBE0, an unscreened hybrid with a share of 1/ε∞ = 0.22 of exact exchange (with ε∞ from r²SCAN in our DFT code); the meta-GGA r²SCAN; or the GGA PBEsol. With less exact exchange a trapped carrier tends to spread further. The cell has 144 sites, on r²SCAN's lattice from our DFT code, with the Γ point alone, a cutoff of 400 eV and the PAW files Hf_sv, O and P_GW. The starting structure and the spin came from an earlier search over sites, shapes and spins, in r²SCAN and HSE06 in our DFT code. HSE06 relaxed it at that spin, aiming at forces under 0.05 eV/Å. Each method was then made self-consistent at that one structure and spin, from HSE06's orbitals. The contact term includes VASP's perturbative term for the core's polarisation at O, which VASP finds with a GGA's potential in every method. It leaves out the frozen core's polarisation at Hf and P. No quadrupole coupling is given for Hf, as the field gradient there depends too much on the PAW file or on spin–orbit coupling. The calculation is scalar-relativistic, with no spin–orbit coupling, and so has no g shift and no orbital term. It has no vibrations either. Nuclear spins, moments and abundances are from EasySpin's table, after Stone (IAEA INDC(NDS)-0658 and 0650).", "lab_check": "For nuclei other than transition-metal guests' own, the method passed its check against 73 measured couplings of 45 centres: HSE06's median error in a coupling's size was 7%, with 65 within 30%. DD-PBE0's was 7%, r²SCAN's 10% and PBEsol's 19%. HSE06's median error in 16 measured quadrupole couplings' sizes was 8%, and 58 of 71 centres had the point group of their source's model. Signs weren't checked, and many of the measured values were read from abstracts or from others' tables. Another 8 measured centres have no finished calculation.", "known_error": "In tests in HSE06 on a few centres, the largest coupling of the atom with the most spin changed by up to 7% in a cell twice as large (5 centres, in SiC, AlN, Si₃N₄ and HfO₂), by up to 3% with a higher cutoff and finer grids (9 centres), and by under 1% when relaxed further (10). In the first two of those tests, weaker couplings changed by up to 11% and 6%. All of those were at the Γ point. For five more centres in smaller cells of InGaZnO₄, In₂O₃ and ZnO, three of them at a mean-value point, the higher cutoff and finer grids changed none by over 4%. In narrower gaps the spin reaches further, and the errors are larger: for Se⁺ in Si, in PBEsol, 512 sites on a mesh changed the nearest Si's coupling by about 20%, and a weaker one by over a factor of two. Each PAW file was tested on a few small radicals or free ions, against all-electron X2C in PySCF in the same functional, with the coupling's operator by our own code. Each isotope below has VASP's error in a for the worst test with s-like spin, and for the worst with pure p or d spin, whose a comes from polarisation alone, where there was such a test. Those errors are percentages of the all-electron HSE06 value, and a positive one lies on the side away from zero. With p or d spin, much of r²SCAN's and PBEsol's difference from HSE06 in a is this error in the core's treatment, so b and the atoms' spins compare the functionals more fairly. The field gradients weren't tested in that way. Quadrupole couplings of B, Zn, Ga, Ge and In may be somewhat off. Searching 47 defects again, with three times the random moves, found a state that was over 0.1 eV lower at 5 of their 154 stable charges (3%), all in oxides.", "definitions": "Couplings are for H = S·A·I, with the state's whole spin S, and include the sign of the isotope's magnetic moment. The isotropic part a is the contact term. The axial part b is half of the dipolar principal value of largest size, so an axial tensor has a + 2b along its axis and a − b across it. At g = 2, 28.0 MHz splits a line by 1 mT. Vzz is the electric field gradient's principal value of largest size, and η is |Vxx − Vyy|/|Vzz|. In the methods other than HSE06, b and Vzz are from the principal values whose axes lie nearest to HSE06's. An atom's spin is the net spin, in electrons, of all the space that is nearer to it than to any other atom, so a vacancy's is shared among its neighbours. The parts by angular momentum are those within its PAW sphere, which misses much of a diffuse orbital and can take in some of a neighbour's. Places are in Å from the defect's middle. They and the axes are in the Cartesian frame of the primitive cell below. A small v is a vacancy.", "notes": ["In the search this charge was never the lowest, at any Fermi level in the gap, so it would be seen only out of equilibrium, as after light or irradiation."], "structure_in_HSE06": {"in_words": "One P lies between the sites, with 1 O at 1.69 Å and 3 Hf at 2.50 to 2.82 Å. A 3-fold site of O is empty, 1.54 Å from the P.", "atoms_as_element_x_y_z_spin": ["P -0.35 -0.67 0.17 0.57", "O -0.15 -1.82 -1.05 0.07", "Hf -1.54 1.82 -0.45 0.08", "Hf 1.18 1.39 1.82 0.00", "Hf 1.86 -0.90 -0.98 0.05", "O -0.09 -0.11 2.45 0.05", "O 2.59 0.24 0.69 0.01", "O -0.58 2.34 1.34 0.01", "O -2.63 0.28 0.81 0.02", "Hf -1.84 -1.27 2.17 0.00", "O 0.79 -0.11 -2.61 0.00", "O -0.69 -2.93 1.54 0.04", "O -0.17 3.12 -1.19 0.00", "O -2.03 0.27 -1.82 0.04", "O 2.15 2.85 0.54 0.00"]}, "spin_on_all_atoms_by_element": {"HSE06": {"Hf": 0.13, "O": 0.3, "P": 0.57}, "DD-PBE0": {"Hf": 0.14, "O": 0.3, "P": 0.56}, "r²SCAN": {"Hf": 0.13, "O": 0.31, "P": 0.55}, "PBEsol": {"Hf": 0.15, "O": 0.34, "P": 0.51}}, "isotopes": {"³¹P": {"I": "1/2", "γ/2π_MHz/T": 17.251, "natural_abundance_percent": 100.0, "tests_on_radicals": {"with s-like spin": {"all_electron_a_in_HSE06_MHz": 1159, "VASP's_error_percent": {"HSE06": 2, "r²SCAN": -4, "PBEsol": 3}}, "with pure p spin": {"all_electron_a_in_HSE06_MHz": 131, "VASP's_error_percent": {"HSE06": 14, "r²SCAN": -21, "PBEsol": 31}}, "VASP's_error_in_b_in_HSE06_percent": -1}}, "¹⁷⁷Hf": {"I": "7/2", "γ/2π_MHz/T": 1.728, "Q_barn": 3.37, "natural_abundance_percent": 18.6, "tests_on_radicals": {"with pure d spin": "none", "with s-like spin": {"all_electron_a_in_HSE06_MHz": 511, "VASP's_error_percent": {"HSE06": 10, "r²SCAN": 10, "PBEsol": 12}}, "VASP's_error_in_b_in_HSE06_percent": -7}}, "¹⁷O": {"I": "5/2", "γ/2π_MHz/T": -5.774, "Q_barn": -0.0256, "natural_abundance_percent": 0.038, "tests_on_radicals": {"with s-like spin": {"all_electron_a_in_HSE06_MHz": -275, "VASP's_error_percent": {"HSE06": 3, "r²SCAN": 15, "PBEsol": 6}}, "with pure p spin": {"all_electron_a_in_HSE06_MHz": -58.8, "VASP's_error_percent": {"HSE06": 5, "r²SCAN": 69, "PBEsol": 19}}, "VASP's_error_in_b_in_HSE06_percent": 2}}}, "about_the_shells": "No symmetry was imposed on the runs. The approximate point group has those of the crystal's operations that keep the nearby atoms within 0.07 Å (0.2 Å in a flexible network, if its bonds match), and the main spins and their couplings within 15%, in HSE06 or on a mesh if one was run. Spins and tensors are averaged over it, since the supercell and its k-point often have less symmetry than the defect. Where they split like nuclei by more than that, the group found is too low. A shell is the nuclei of one element that lie about as far from the defect's middle and whose principal values match within about 5% of the largest, by symmetry or by chance. Its values are their mean, and its place, neighbours and axis are those of one of them. Only the defect's own atoms, those with the most spin and the most strongly coupled are given, and none that lies nearly as close to the defect's image in the next cell. The values are for one frozen structure, whose spin can be gathered on fewer atoms than ESR finds. A real centre that hops or tunnels between like distortions shows their average, and one on another of the host's sites may differ.", "approximate_point_group": "C1", "shells": [{"nucleus": "³¹P", "count": 1, "role": "the defect's own and the one with the most spin in HSE06", "place_Å": "-0.35 -0.67 0.17", "neighbours": "1 O at 1.69 Å and 3 Hf at 2.50 to 2.82 Å", "spin_on_each_atom": {"HSE06": 0.566, "DD-PBE0": 0.561, "r²SCAN": 0.551, "PBEsol": 0.513}, "spin_in_its_sphere_in_HSE06": {"s": 0.017, "p": 0.328, "d": 0.014}, "isotropic_a_MHz": {"HSE06": 231, "DD-PBE0": 222, "r²SCAN": 337, "PBEsol": 246}, "axial_b_MHz": {"HSE06": 229, "DD-PBE0": 228, "r²SCAN": 224, "PBEsol": 206}, "principal_values_in_HSE06_MHz": [689, 10.3, -7.26], "axis_of_b_in_HSE06": "0.62 -0.57 0.54"}, {"nucleus": "¹⁷⁷Hf", "count": 1, "place_Å": "-1.54 1.82 -0.45", "from_the_nearest_atom_with_the_most_spin_Å": 2.82, "neighbours": "6 O at 2.03 to 2.27 Å and 1 P at 2.82 Å", "spin_on_each_atom": {"HSE06": 0.081, "DD-PBE0": 0.081, "r²SCAN": 0.08, "PBEsol": 0.082}, "spin_in_its_sphere_in_HSE06": {"s": 0.001, "p": 0.005, "d": 0.041}, "isotropic_a_MHz": {"HSE06": 53.1, "DD-PBE0": 52.9, "r²SCAN": 52.6, "PBEsol": 51.3}, "axial_b_MHz": {"HSE06": 8.44, "DD-PBE0": 8.5, "r²SCAN": 8.2, "PBEsol": 8.37}, "principal_values_in_HSE06_MHz": [69.9, 45.2, 44.1], "axis_of_b_in_HSE06": "-0.68 0.71 -0.17"}, {"nucleus": "¹⁷O", "count": 1, "place_Å": "-0.09 -0.11 2.45", "from_the_nearest_atom_with_the_most_spin_Å": 2.36, "neighbours": "3 Hf at 2.07 to 2.17 Å and 1 P at 2.36 Å", "spin_on_each_atom": {"HSE06": 0.055, "DD-PBE0": 0.055, "r²SCAN": 0.056, "PBEsol": 0.058}, "spin_in_its_sphere_in_HSE06": {"s": 0.003, "p": 0.041}, "isotropic_a_MHz": {"HSE06": -20.5, "DD-PBE0": -20.0, "r²SCAN": -22.3, "PBEsol": -16.6}, "core's_part_of_a_in_HSE06_MHz": 6.89, "axial_b_MHz": {"HSE06": -8.85, "DD-PBE0": -8.87, "r²SCAN": -9.26, "PBEsol": -8.69}, "principal_values_in_HSE06_MHz": [-38.2, -11.9, -11.3], "axis_of_b_in_HSE06": "-0.31 0.53 0.79", "quadrupole_coupling_eQVzz/h_MHz": {"HSE06": 1.72, "DD-PBE0": 1.69, "r²SCAN": 1.61, "PBEsol": 1.54}, "η_in_HSE06": 0.58}, {"nucleus": "¹⁷O", "count": 1, "place_Å": "-0.15 -1.82 -1.05", "from_the_nearest_atom_with_the_most_spin_Å": 1.69, "neighbours": "1 P at 1.69 Å and 3 Hf at 2.20 to 2.26 Å", "spin_on_each_atom": {"HSE06": 0.065, "DD-PBE0": 0.065, "r²SCAN": 0.067, "PBEsol": 0.066}, "spin_in_its_sphere_in_HSE06": {"s": 0.002, "p": 0.045}, "isotropic_a_MHz": {"HSE06": -15.6, "DD-PBE0": -15.2, "r²SCAN": -21.9, "PBEsol": -12.5}, "core's_part_of_a_in_HSE06_MHz": 8.09, "axial_b_MHz": {"HSE06": -11.2, "DD-PBE0": -11.2, "r²SCAN": -11.1, "PBEsol": -10.4}, "principal_values_in_HSE06_MHz": [-37.9, -5.2, -3.63], "axis_of_b_in_HSE06": "0.55 -0.06 0.83", "quadrupole_coupling_eQVzz/h_MHz": {"HSE06": -4.79, "DD-PBE0": -4.77, "r²SCAN": -4.86, "PBEsol": -4.39}, "η_in_HSE06": 0.09}, {"nucleus": "¹⁷O", "count": 1, "place_Å": "-2.03 0.27 -1.82", "from_the_nearest_atom_with_the_most_spin_Å": 2.77, "neighbours": "4 Hf at 2.12 to 2.28 Å", "spin_on_each_atom": {"HSE06": 0.042, "DD-PBE0": 0.042, "r²SCAN": 0.042, "PBEsol": 0.043}, "spin_in_its_sphere_in_HSE06": {"s": 0.002, "p": 0.026}, "isotropic_a_MHz": {"HSE06": -17.8, "DD-PBE0": -17.4, "r²SCAN": -19.9, "PBEsol": -14.1}, "core's_part_of_a_in_HSE06_MHz": 4.32, "axial_b_MHz": {"HSE06": -5.65, "DD-PBE0": -5.66, "r²SCAN": -5.79, "PBEsol": -5.61}, "principal_values_in_HSE06_MHz": [-29.1, -12.2, -12.1], "axis_of_b_in_HSE06": "0.69 -0.39 0.60", "quadrupole_coupling_eQVzz/h_MHz": {"HSE06": 0.62, "DD-PBE0": 0.62, "r²SCAN": 0.59, "PBEsol": 0.65}, "η_in_HSE06": 0.61}, {"nucleus": "¹⁷O", "count": 1, "place_Å": "-0.69 -2.93 1.54", "from_the_nearest_atom_with_the_most_spin_Å": 2.66, "neighbours": "3 Hf at 2.03 to 2.14 Å", "spin_on_each_atom": {"HSE06": 0.038, "DD-PBE0": 0.038, "r²SCAN": 0.04, "PBEsol": 0.04}, "spin_in_its_sphere_in_HSE06": {"s": 0.002, "p": 0.028}, "isotropic_a_MHz": {"HSE06": -13.0, "DD-PBE0": -12.6, "r²SCAN": -14.7, "PBEsol": -9.81}, "core's_part_of_a_in_HSE06_MHz": 4.74, "axial_b_MHz": {"HSE06": -5.99, "DD-PBE0": -6.01, "r²SCAN": -6.41, "PBEsol": -6.05}, "principal_values_in_HSE06_MHz": [-24.9, -7.06, -6.9], "axis_of_b_in_HSE06": "0.33 0.84 -0.44", "quadrupole_coupling_eQVzz/h_MHz": {"HSE06": -0.8, "DD-PBE0": -0.77, "r²SCAN": -0.68, "PBEsol": -0.66}, "η_in_HSE06": 0.76}, {"nucleus": "¹⁷O", "count": 1, "place_Å": "-2.63 0.28 0.81", "from_the_nearest_atom_with_the_most_spin_Å": 2.55, "neighbours": "4 Hf at 2.04 to 2.27 Å", "spin_on_each_atom": {"HSE06": 0.024, "DD-PBE0": 0.024, "r²SCAN": 0.024, "PBEsol": 0.027}, "spin_in_its_sphere_in_HSE06": {"s": 0.002, "p": 0.016}, "isotropic_a_MHz": {"HSE06": -12.6, "DD-PBE0": -12.5, "r²SCAN": -13.1, "PBEsol": -11.1}, "core's_part_of_a_in_HSE06_MHz": 2.52, "axial_b_MHz": {"HSE06": -3.53, "DD-PBE0": -3.55, "r²SCAN": -3.65, "PBEsol": -3.76}, "principal_values_in_HSE06_MHz": [-19.7, -9.2, -9.03], "axis_of_b_in_HSE06": "0.93 -0.25 -0.28", "quadrupole_coupling_eQVzz/h_MHz": {"HSE06": -1.37, "DD-PBE0": -1.36, "r²SCAN": -1.34, "PBEsol": -1.28}, "η_in_HSE06": 0.68}, {"nucleus": "¹⁷⁷Hf", "count": 1, "place_Å": "1.86 -0.90 -0.98", "from_the_nearest_atom_with_the_most_spin_Å": 2.5, "neighbours": "6 O at 2.04 to 2.20 Å and 1 P at 2.50 Å", "spin_on_each_atom": {"HSE06": 0.047, "DD-PBE0": 0.047, "r²SCAN": 0.046, "PBEsol": 0.05}, "spin_in_its_sphere_in_HSE06": {"p": 0.002, "d": 0.034}, "isotropic_a_MHz": {"HSE06": 9.24, "DD-PBE0": 9.19, "r²SCAN": 5.82, "PBEsol": 7.02}, "axial_b_MHz": {"HSE06": 4.69, "DD-PBE0": 4.72, "r²SCAN": 4.55, "PBEsol": 4.56}, "principal_values_in_HSE06_MHz": [18.6, 5.25, 3.84], "axis_of_b_in_HSE06": "-0.58 0.15 0.80"}], "agreement_between_methods": {"about": "Each is against HSE06. The overlap is 1 − Σ|s − s′|/Σ(|s| + |s′|) over all atoms, and is 1 where their spins are the same. The counts and the mean are over the shells above that have a principal value of 5 MHz or more in HSE06, and the mean is of the changes' sizes, in the principal value whose axis lies nearest to that of HSE06's largest. DD-PBE0 has nearly HSE06's share of exact exchange in this host, so their agreement is little test.", "DD-PBE0": {"overlap_of_the_atoms'_spins": 1.0, "shells_with_the_same_sign_of_a": "8 of 8", "same_strongest_shell": true, "mean_change_in_the_largest_principal_value_percent": 1}, "r²SCAN": {"overlap_of_the_atoms'_spins": 0.98, "shells_with_the_same_sign_of_a": "8 of 8", "same_strongest_shell": true, "mean_change_in_the_largest_principal_value_percent": 10}, "PBEsol": {"overlap_of_the_atoms'_spins": 0.95, "shells_with_the_same_sign_of_a": "8 of 8", "same_strongest_shell": true, "mean_change_in_the_largest_principal_value_percent": 9}}, "host_crystal": {"space_group": "P2_1/c", "primitive_cell_Å": ["5.1136 0.0000 -0.0068", "0.0000 5.1816 0.0000", "-0.8647 0.0000 5.2237"], "supercell_matrix": [[-1, 2, -1], [1, 2, 1], [2, -1, -1]], "nearest_image_Å": 12.4}, "run_times": ["a rough start in PBEsol or PBEsol+U, an HSE06 relaxation, and the couplings in HSE06 and then in the three other methods, in VASP (144 atoms): 7,563 s on 16 vCPUs (AMD EPYC)."]}